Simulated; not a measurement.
{"series": "Cd on Ga's site in different crystals", "what_changes": "the host, in order of its band gap", "about": "These values are gathered from the members' own records, and the series may have further members that aren't given here. A pair of members is compared in the methods that have both. The methods disagree on it if two put it in opposite orders, each by more than any stated margin, and it's otherwise too close to tell if one is within that margin. Signs are counted likewise. A percentage is null where the mean size is within the margin. Agreement between methods doesn't show that they're right.", "quantities": [{"quantity": "the donor level, at which it stops being positive, in eV below the conduction-band bottom", "methods_and_checks": ["Each member is one guest atom in a supercell at one k-point, corrected for the cell's size, and usually by a larger cell in r²SCAN, which in narrow gaps has four. With VASP its structures were searched for in PBEsol and relaxed in r²SCAN, with rVV10 where that is named. The hybrids HSE06 and DD-RSH-CAM, in our DFT code, start mainly from those and from each other's, and r²SCAN's levels are set against HSE06's band edges, so the three aren't independent. Spin–orbit coupling is left out. Where an element has several sites, members may be on different ones. A value that isn't settled is left out, and the members' own records have further doubts. On 104 measured levels r²SCAN was 14% of the gap off on average, which passed our mark. It missed on 3d metals on a site and in Ge. On 105 measured levels HSE06 was 13% of the gap off on average, which passed our mark. It missed on 3d metals on a site, on interstitials and in Ge. On 98 measured levels DD-RSH-CAM was 16% of the gap off on average, which passed our mark. It missed on 3d metals on a site, on interstitials, in Ge, on single acceptors, on interstitial hydrogen and on 3d metals. The tests of the method as it's run here weren't blind: the calculation, and our rules for which values count, were refined after results on those cases had been seen, though nothing was fitted to them. In earlier blind tests against measurement, all three passed our mark on hydrogen and missed it on single donors, and r²SCAN passed it on 3d metals and missed it on single acceptors. A level in the gap is never negative, so the tally of signs says nothing here."], "members": [{"member": "GaSb (F-43m)", "note": "None was found in each method."}, {"member": "GaAlSb2 (P-4m2)", "note": "None was found in each method."}, {"member": "GaAs (F-43m)", "note": "None was found in each method."}, {"member": "Ga7AlAs8 (F-43m)", "note": "None was found in each method."}, {"member": "Ga3AlAs4 (P-43m)", "note": "None was found in each method."}, {"member": "GaAlAs2 (P-4m2)", "note": "None was found in each method."}, {"member": "ZnInGaO4 (R3m)", "note": "None is counted, though there may be one, in r²SCAN. In HSE06 and DD-RSH-CAM a state came from a start with a further trapped hole, which r²SCAN wasn't given.", "HSE06": 2.74, "DD-RSH-CAM": 2.86}, {"member": "GaP (F-43m)", "note": "None was found in each method."}, {"member": "Ga3AlP4 (P-43m)", "note": "None was found in r²SCAN and HSE06. It isn't settled in DD-RSH-CAM."}, {"member": "GaAl3P4 (P-43m)", "note": "It isn't settled in HSE06 and DD-RSH-CAM.", "r²SCAN": 2.16}, {"member": "GaN (P6_3mc)", "note": "None was found in r²SCAN. None is counted, though there may be one, in HSE06.", "DD-RSH-CAM": 3.25}, {"member": "GaAl7N8 (Cm)", "note": "None is counted, though there may be one, in r²SCAN.", "HSE06": 4.83, "DD-RSH-CAM": 5.04}], "agreement": {"margin": 0.05, "all methods": {"on_each_member's_sign": {"agree": 2, "disagree": 0}, "on_each_pair's_order": {"agree": 1, "disagree": 0}}, "HSE06 against DD-RSH-CAM": {"on_each_member's_sign": {"agree": 2, "disagree": 0}, "on_each_pair's_order": {"agree": 1, "disagree": 0}, "mean_difference": -0.165, "mean_absolute_difference_as_percent_of_the_mean_size": 4.2, "mean_absolute_difference_in_changes_between_members_as_percent_of_their_mean_size": 4.1}}}, {"quantity": "the acceptor level, at which it turns negative, in eV above the valence-band top", "methods_and_checks": ["Each member is one guest atom in a supercell at one k-point, corrected for the cell's size, and usually by a larger cell in r²SCAN, which in narrow gaps has four. With VASP its structures were searched for in PBEsol and relaxed in r²SCAN, with rVV10 where that is named. The hybrids HSE06 and DD-RSH-CAM, in our DFT code, start mainly from those and from each other's, and r²SCAN's levels are set against HSE06's band edges, so the three aren't independent. Spin–orbit coupling is left out. Where an element has several sites, members may be on different ones. A value that isn't settled is left out, and the members' own records have further doubts. On 104 measured levels r²SCAN was 14% of the gap off on average, which passed our mark. It missed on 3d metals on a site and in Ge. On 105 measured levels HSE06 was 13% of the gap off on average, which passed our mark. It missed on 3d metals on a site, on interstitials and in Ge. On 98 measured levels DD-RSH-CAM was 16% of the gap off on average, which passed our mark. It missed on 3d metals on a site, on interstitials, in Ge, on single acceptors, on interstitial hydrogen and on 3d metals. The tests of the method as it's run here weren't blind: the calculation, and our rules for which values count, were refined after results on those cases had been seen, though nothing was fitted to them. In earlier blind tests against measurement, all three passed our mark on hydrogen and missed it on single donors, and r²SCAN passed it on 3d metals and missed it on single acceptors. A level in the gap is never negative, so the tally of signs says nothing here."], "members": [{"member": "GaSb (F-43m)", "note": "A hydrogen-like model gives it in r²SCAN+rVV10. A spread carrier makes it less sure in HSE06 and DD-RSH-CAM.", "r²SCAN+rVV10": 0.02, "HSE06": 0.11, "DD-RSH-CAM": 0.17}, {"member": "GaAlSb2 (P-4m2)", "note": "A hydrogen-like model gives it in r²SCAN+rVV10. A spread carrier makes it less sure in HSE06 and DD-RSH-CAM.", "r²SCAN+rVV10": 0.02, "HSE06": 0.16, "DD-RSH-CAM": 0.22}, {"member": "GaAs (F-43m)", "note": "A hydrogen-like model gives it in r²SCAN. A spread carrier makes it less sure in HSE06 and DD-RSH-CAM.", "r²SCAN": 0.03, "HSE06": 0.22, "DD-RSH-CAM": 0.29}, {"member": "Ga7AlAs8 (F-43m)", "note": "A hydrogen-like model gives it in each method.", "r²SCAN": 0.04, "HSE06": 0.04, "DD-RSH-CAM": 0.04}, {"member": "Ga3AlAs4 (P-43m)", "note": "A hydrogen-like model gives it in each method.", "r²SCAN": 0.04, "HSE06": 0.04, "DD-RSH-CAM": 0.04}, {"member": "GaAlAs2 (P-4m2)", "note": "A hydrogen-like model gives it in r²SCAN. A spread carrier makes it less sure in HSE06 and DD-RSH-CAM.", "r²SCAN": 0.04, "HSE06": 0.28, "DD-RSH-CAM": 0.37}, {"member": "ZnInGaO4 (R3m)", "note": "It rests on a trapped carrier's orbital in r²SCAN. In HSE06 and DD-RSH-CAM a state came from a start with a further trapped hole, which r²SCAN wasn't given.", "r²SCAN": 1.04, "HSE06": 0.85, "DD-RSH-CAM": 2.02}, {"member": "GaP (F-43m)", "note": "It is probably shallower than is given in r²SCAN. A spread carrier makes it less sure in HSE06 and DD-RSH-CAM.", "r²SCAN": 0.19, "HSE06": 0.24, "DD-RSH-CAM": 0.34}, {"member": "Ga3AlP4 (P-43m)", "note": "It is probably shallower than is given in r²SCAN. A spread carrier makes it less sure in HSE06. It isn't settled in DD-RSH-CAM.", "r²SCAN": 0.18, "HSE06": 0.3}, {"member": "GaAl3P4 (P-43m)", "note": "A spread carrier makes it less sure in HSE06. It isn't settled in DD-RSH-CAM.", "r²SCAN": 0.24, "HSE06": 0.37}, {"member": "GaN (P6_3mc)", "r²SCAN": 0.79, "HSE06": 0.51, "DD-RSH-CAM": 0.91}, {"member": "Ga2O3 (C2/m)", "note": "It isn't settled in r²SCAN.", "HSE06": 0.95, "DD-RSH-CAM": 2.11}, {"member": "GaAl7N8 (Cm)", "note": "It rests on a trapped carrier's orbital in r²SCAN.", "r²SCAN": 1.29, "HSE06": 0.96, "DD-RSH-CAM": 1.53}], "agreement": {"margin": 0.05, "all methods": {"on_each_member's_sign": {"agree": 7, "disagree": 0, "too_close_to_tell": 6}, "on_each_pair's_order": {"agree": 58, "disagree": 1, "too_close_to_tell": 13}}, "DD-RSH-CAM against HSE06": {"on_each_member's_sign": {"agree": 9, "disagree": 0, "too_close_to_tell": 2}, "on_each_pair's_order": {"agree": 49, "disagree": 1, "too_close_to_tell": 5}, "mean_difference": 0.335, "mean_absolute_difference_as_percent_of_the_mean_size": 84.4, "mean_absolute_difference_in_changes_between_members_as_percent_of_their_mean_size": 113.5}, "r²SCAN against HSE06": {"on_each_member's_sign": {"agree": 6, "disagree": 0, "too_close_to_tell": 4}, "on_each_pair's_order": {"agree": 34, "disagree": 0, "too_close_to_tell": 11}, "mean_difference": 0.007, "mean_absolute_difference_as_percent_of_the_mean_size": 40.2, "mean_absolute_difference_in_changes_between_members_as_percent_of_their_mean_size": 66.0}, "r²SCAN+rVV10 against HSE06": {"on_each_member's_sign": {"agree": 0, "disagree": 0, "too_close_to_tell": 2}, "on_each_pair's_order": {"agree": 0, "disagree": 0, "too_close_to_tell": 1}, "mean_difference": -0.115, "mean_absolute_difference_as_percent_of_the_mean_size": 85.2, "mean_absolute_difference_in_changes_between_members_as_percent_of_their_mean_size": null}}}, {"quantity": "formation energy from the elements at 0 K, with the Fermi level in mid-gap, in eV", "methods_and_checks": ["The guest comes from its element at 0 K, and any atom that it replaces returns to its own, so no compound limits their chemical potentials. The Fermi level is in the middle of HSE06's gap, and each method has its own lowest charge there. The elements have r²SCAN's structures and magnetic orders in each method, but for weak moments and moves worth under 0.05 eV, and any change that r²SCAN found in a larger supercell is added in each. Unless it's noted otherwise, the r²SCAN and rev-vdW-DF2 values are VASP's, shifted by our DFT code's difference from it on single points in r²SCAN. The HSE06 value comes from the same code and supercells as its levels, with no dispersion forces. The rev-vdW-DF2 value comes from single points in VASP on r²SCAN's structures and spins, at each charge within 0.5 eV of the lowest in r²SCAN. HSE06's and rev-vdW-DF2's formation energies haven't been checked against measurements."], "members": [{"member": "GaSb (F-43m)", "r²SCAN+rVV10": 0.53, "HSE06": 0.56, "rev-vdW-DF2": 0.56}, {"member": "GaAlSb2 (P-4m2)", "r²SCAN+rVV10": 0.53, "HSE06": 0.55, "rev-vdW-DF2": 0.57}, {"member": "GaAs (F-43m)", "r²SCAN": 0.9, "HSE06": 1.02, "rev-vdW-DF2": 0.96}, {"member": "Ga7AlAs8 (F-43m)", "r²SCAN": 0.87, "HSE06": 1.0, "rev-vdW-DF2": 0.94}, {"member": "Ga3AlAs4 (P-43m)", "r²SCAN": 0.81, "HSE06": 0.93, "rev-vdW-DF2": 0.88}, {"member": "GaAlAs2 (P-4m2)", "r²SCAN": 0.79, "HSE06": 0.89, "rev-vdW-DF2": 0.85}, {"member": "ZnInGaO4 (R3m)", "note": "In HSE06 and DD-RSH-CAM a state came from a start with a further trapped hole, which r²SCAN wasn't given.", "r²SCAN": 3.71, "HSE06": 3.91, "rev-vdW-DF2": 3.79}, {"member": "GaP (F-43m)", "r²SCAN": 1.04, "HSE06": 1.15, "rev-vdW-DF2": 1.02}, {"member": "Ga3AlP4 (P-43m)", "r²SCAN": 1.08, "HSE06": 1.18, "rev-vdW-DF2": 1.07}, {"member": "GaAl3P4 (P-43m)", "r²SCAN": 1.22, "rev-vdW-DF2": 1.2}, {"member": "GaN (P6_3mc)", "r²SCAN": 3.3, "HSE06": 3.44, "rev-vdW-DF2": 3.23}, {"member": "Ga2O3 (C2/m)", "r²SCAN": 3.67, "HSE06": 3.85, "rev-vdW-DF2": 3.75}, {"member": "Ga2O3 (R-3c)", "r²SCAN": 3.65, "HSE06": 3.77, "rev-vdW-DF2": 3.75}, {"member": "GaAl7N8 (Cm)", "r²SCAN": 3.14, "HSE06": 3.18, "rev-vdW-DF2": 3.04}], "agreement": {"margin": 0.1, "all methods": {"on_each_member's_sign": {"agree": 14, "disagree": 0}, "on_each_pair's_order": {"agree": 77, "disagree": 0, "too_close_to_tell": 12}}, "HSE06 against rev-vdW-DF2": {"on_each_member's_sign": {"agree": 13, "disagree": 0}, "on_each_pair's_order": {"agree": 66, "disagree": 0, "too_close_to_tell": 12}, "mean_difference": 0.0785, "mean_absolute_difference_as_percent_of_the_mean_size": 4.3, "mean_absolute_difference_in_changes_between_members_as_percent_of_their_mean_size": 5.0}, "r²SCAN against rev-vdW-DF2": {"on_each_member's_sign": {"agree": 12, "disagree": 0}, "on_each_pair's_order": {"agree": 55, "disagree": 0, "too_close_to_tell": 11}, "mean_difference": -0.025, "mean_absolute_difference_as_percent_of_the_mean_size": 3.0, "mean_absolute_difference_in_changes_between_members_as_percent_of_their_mean_size": 5.2}, "r²SCAN+rVV10 against rev-vdW-DF2": {"on_each_member's_sign": {"agree": 2, "disagree": 0}, "on_each_pair's_order": {"agree": 0, "disagree": 0, "too_close_to_tell": 1}, "mean_difference": -0.035, "mean_absolute_difference_as_percent_of_the_mean_size": 6.2, "mean_absolute_difference_in_changes_between_members_as_percent_of_their_mean_size": null}}}]}